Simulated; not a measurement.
{"formula": "Cr2NiRh", "space_group": "Pmmn", "property": "relaxed structure and formation energy", "method": {"name": "r²SCAN", "program": "dft", "known_error": "On magnetic metals in our tests, it missed measured formation enthalpies by 0.08 eV per atom and volumes by 2% on average. Its competing phases and elements may have used any of our builds. Put on one zero, their energies agreed within 0.13 meV per atom in nine of ten, but about one magnetic run in fifty ended in another state."}, "notes": ["A learned potential took the relaxation's first steps, and DFT finished it. No distortion of lower symmetry was looked for, except any that an order of spins or orbitals brings, so the crystal may be unstable against one.", "The hull is built from a list of measured and predicted phases of these elements, in the same method. Most of those were relaxed by a learned potential and then loosely by DFT, which in a few left the potential's cell as it was.", "In our tests the cohesive energies of 22 transition metals missed by 0.4 eV per atom on average, and a compound carries its elements' errors in proportion.", "The states at the Fermi level are averaged over about 0.1 eV.", "The formation energy is relative to antiferromagnetic bcc Cr, ferromagnetic fcc Ni and fcc Rh.", "Our list of phases has no other structure of this formula, so none was compared.", "r²SCAN puts the magnetic metals Cr, Fe and Co too low in energy beside many of their compounds, so one that has been made can seem unstable, most of all where that element is among its competing phases. In our tests, the formation energies of CoSb, Co₂P, Zr₂Co, HfCo₂, FeGe, FeSi and Cr₃Si lay about 0.1 to 0.2 eV per atom above measured ones, but those of Pt's alloys with Cr or Fe (CrPt₃, FePt, FePt₃ and Fe₃Pt) lay about as far below.", "r²SCAN can give a metal moments that are too large, or that the real one lacks, and can choose the wrong order.", "r²SCAN's large moments on Cr made several metals' volumes over 5% too large in our tests."], "values": {"formation_energy_eV_per_atom": -0.059, "energy_above_hull_meV_per_atom": 16, "cohesive_energy_eV_per_atom": 4.33, "band_gap_eV": 0.0, "states_at_fermi_level_per_eV_per_atom": 0.83, "unenhanced_sommerfeld_coefficient_mJ_per_K2_per_mol_of_atoms": 1.95, "density_g_per_cm3": 8.71, "volume_Å3_per_atom": 12.66, "magnetic_order": "antiferromagnetic", "kind_of_order_is_decided_in_this_method": true, "net_moment_μB_per_formula_unit": 0.0, "dimensions_of_bonding": 3, "is_polar": false, "nearest_neighbours_Å": {"Cr–Ni": 2.58, "Cr–Rh": 2.59}, "neighbours": {"Cr": "4 Ni (2 at 2.58 and 2 at 2.65 Å), 4 Rh (2 at 2.59, 1 at 2.61 and 1 at 2.69 Å) and 4 Cr (1 at 2.61, 1 at 2.62 and 2 at 2.63 Å) [anticuboctahedron]", "Ni": "8 Cr (4 at 2.58 and 4 at 2.65 Å) and 4 Rh (2 at 2.60 and 2 at 2.61 Å) [anticuboctahedron]", "Rh": "8 Cr (4 at 2.59, 2 at 2.61 and 2 at 2.69 Å) and 4 Ni (2 at 2.60 and 2 at 2.61 Å) [anticuboctahedron]"}, "shortest_distances_of_other_pairs_Å": {"Rh–Rh": 3.67, "Ni–Ni": 3.71}, "lowest_mixture_of_other_formulas": [{"formula": "CrRh", "space_group": "P4/mmm", "share_of_atoms": 0.5, "formation_energy_eV_per_atom": -0.15, "structure_is_by_analogy": true}, {"formula": "Cr", "share_of_atoms": 0.25}, {"formula": "Ni", "share_of_atoms": 0.25}], "energy_above_that_mixture_meV_per_atom": 16}, "structure": {"origin_choice": 2, "cell": {"a": 4.208, "b": 5.223, "c": 4.609}, "sites": [["Cr", "4e", 0.25, 0.0006, 0.1713], ["Ni", "2a", 0.25, 0.25, 0.6715], ["Rh", "2b", 0.25, 0.75, 0.6605]], "relaxed_in": "r²SCAN", "before_relaxation": {"source": "a calculated one from the Alexandria database", "space_group": "Pmmn", "origin_choice": 2, "cell": {"a": 4.146, "b": 5.098, "c": 4.554}, "sites": [["Cr", "4e", 0.25, 0.0058, 0.1612], ["Ni", "2a", 0.25, 0.25, 0.677], ["Rh", "2b", 0.25, 0.75, 0.6617]]}}, "run_times": {"relaxation_and_ground_state": ["The learned potential PET-OMat, first guess at the structure, which DFT may not use (8 atoms): 9 s on 4 vCPUs (Intel Xeon).", "r²SCAN single point, 23 runs: from 8 s (8 atoms, 336 k-points, light settings) to 43 s (8 atoms, 336 k-points, spin-polarised, light settings) on 4 vCPUs (AMD EPYC), summing to 6.5 min.", "r²SCAN single point, 18 runs (16 atoms, spin-polarised): from 10 s (168 k-points, light settings) to 38 s (432 k-points) on 16 vCPUs, summing to 4.9 min.", "r²SCAN relaxation, 12 runs: from 8 s (8 atoms, 896 k-points, 5 steps) to 64 s (16 atoms, 200 k-points, spin-polarised, 10 steps) on 16 vCPUs, summing to 6.4 min.", "r²SCAN single point with band energies (16 atoms, 432 k-points, bands at 210 k-points, spin-polarised): 60 s on 16 vCPUs (AMD EPYC).", "Together these used 3.7 vCPU-hours."]}}